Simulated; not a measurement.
{"title": "AsH₃(g) + CH₃* → AsH₂* + CH₄(g), at a surface In atom on InP(110)", "sort": "exchange with a surface group", "process": "epitaxy on InP from the vapour, or its doping, pretreatment or contamination", "equation": "AsH₃(g) + CH₃* → AsH₂* + CH₄(g)", "surface": "InP(110): unreconstructed, and the face of cleavage rather than the usual one of growth. It is clean but for the reacting site. The site is two bonded surface atoms (In and P), of which the first bears CH₃ and the second H. The step takes place at the first of those two atoms. In the equation, * marks a group on the surface.", "molecules": ["arsine"], "series": [{"series": "exchange with a surface group, as the face changes (reaction: AsH₃(g) + CH₃* → AsH₂* + CH₄(g); crystal: InP; cover of the other sites: none; other atom's group: H; at a surface In atom)", "what_changes": "the face", "here": "(110)"}, {"series": "exchange with a surface group, as the crystal changes (reaction: AsH₃(g) + CH₃* → AsH₂* + CH₄(g); face: (110); cover of the other sites: none; other atom's group: H)", "what_changes": "the crystal", "here": "InP, at a surface In atom"}, {"series": "exchange with a surface group, as the reaction changes (crystal: InP; face: (110); cover of the other sites: none; other atom's group: H; at a surface In atom)", "what_changes": "the reaction", "here": "AsH₃(g) + CH₃* → AsH₂* + CH₄(g)"}], "method": {"slab": "The slab has 5 atomic layers, and was built at the bulk's r²SCAN+rVV10 lattice constants. Its lowest layer is held, as is the underside's ending of H. The top's reconstruction and cover were chosen, and weren't tested against others. For this record DFT relaxed all but the 24 held atoms of the slab's 77 (In₃₀P₃₀CH₁₆), in a periodic cell of 12.49 by 11.77 Å at 90° (1.47 nm²) that is 25 Å high.", "dft": "Plane-wave PAW DFT in our DFT code, with a cutoff of 510 eV (around which the plane waves fade out), a 2×2 mesh of k-points shifted from Γ by 0.5 and 0.5 of a step, Gaussian smearing of 0.02 eV and a dipole correction. Each gas is one molecule in a box, at the same cutoff. Structures were converged on r²SCAN+rVV10's own forces, to 0.03 eV/Å unless a doubt says otherwise, by our optimiser, in which a learned potential only chooses the next point. Each energy is then a single point with a search for lower electronic states, magnetic ones included. The values in HSE06-D3(BJ), rev-vdW-DF2, RPBE and ωB97M-V are such single points on r²SCAN+rVV10's structures, and not those methods' own minima or saddles. RPBE has no dispersion term, so can put a state that dispersion binds, as it does a large adsorbed molecule, far too high.", "search": "Paths were searched with the potential PET-MAD (PET-MAD-S 1.6, learned from r²SCAN without spin), with D3(BJ) added. From 1 choice of reacting atoms it relaxed 143 poses with the bonds half made, tried to climb from 18 of them to saddles, and drove the bonds from 10 other starts, and found 12 paths, repeats included. 3 of the lowest paths were then tried in DFT. The record gives one that runs downhill from the gas if there is one, and otherwise the lowest, preferring those without side reactions. Each saddle has a negative curvature in DFT, and was followed down on both sides. A lower path, or another reaction altogether, may exist. Any barrier between the gas and the path's start wasn't searched for in DFT.", "zero_point_terms": "They are harmonic, from the vibrations of 13 atoms at and around the reacting bonds, with all the others held. Each is for r²SCAN+rVV10's own states, and needn't suit a method whose value is between others.", "warnings": "The optimiser's points go through the program's interface for dynamics, which can warn of a trajectory's energy whenever the search jumps to an unrelated structure. A real change of electronic state at a given structure shows against its single point, and is then listed as a doubt."}, "known_errors": ["This sort of step hasn't been checked against measurements. Where 17 of our saddles' energies from the gas were set against experiments, mostly for small molecules on silicon and metals, r²SCAN+rVV10 was off by 0.38 eV on average (70% of their mean size), and too low in 16. On the same structures the error was 0.30 eV (55%) in rev-vdW-DF2, 0.28 eV (51%) in RPBE.", "In 94 random steps of this kind, a second search with two to four times the tries found a path more than 0.1 eV lower, or one with no barrier, in 6, where barriers averaged 1.0 eV. Six slower ones hadn't ended, and neither search can find a mechanism that wasn't among its routes.", "On our structures, mostly of non-metals, VASP's single points repeated 133 of r²SCAN+rVV10's barriers to 0.008 eV on average (1% of their mean size), and 159 reaction energies to 0.012 eV (1%). A finer k-mesh moved such values by under 0.01 eV on average (under 1%), and by 0.17 eV at most.", "Energies are electronic ones, extrapolated to no smearing, with no zero-point, thermal or entropy terms and no spin–orbit coupling. They hold for this slab and coverage, and the slab's size wasn't varied for this case."], "reacting_bonds": {"site_and_mechanism": "the molecule's H atom bonds to the surface group's C atom, and the rest of the molecule stays on the surface", "bonds_to_form": ["H79–C74"], "bonds_to_break": ["As78–H79", "In8–C74"], "pairs_that_the_search_drew_together": ["As78–In8"]}, "outcome": "One saddle was found on the path.", "values": [{"quantity": "barrier", "definition": "The energy of the saddle less that of the path's start.", "eV": {"r²SCAN+rVV10": 0.86, "HSE06-D3(BJ)": 0.92, "rev-vdW-DF2": 0.87, "RPBE": 0.97, "ωB97M-V": 1.12}, "agreement": "The slab's 4 methods with dispersion span 0.26 eV, or 30% of r²SCAN+rVV10's value.", "zero_point_term_to_add_eV": {"r²SCAN+rVV10": -0.07}}, {"quantity": "saddle's energy from the gas", "definition": "The energy of the saddle less that of the reactants apart. It's negative where the saddle lies below the gas's level.", "eV": {"r²SCAN+rVV10": 0.16, "HSE06-D3(BJ)": 0.05, "rev-vdW-DF2": 0.31, "RPBE": 0.9, "ωB97M-V": 0.38}, "agreement": "The slab's 4 methods with dispersion agree on the sign, and span 0.33 eV, or 206% of r²SCAN+rVV10's value. RPBE, without dispersion, has the same sign as r²SCAN+rVV10.", "zero_point_term_to_add_eV": {"r²SCAN+rVV10": -0.02}}, {"quantity": "reverse barrier", "definition": "The energy of the saddle less that of the path's end.", "eV": {"r²SCAN+rVV10": 1.55, "HSE06-D3(BJ)": 1.57, "rev-vdW-DF2": 1.58, "RPBE": 1.74, "ωB97M-V": 1.76}, "agreement": "The slab's 4 methods with dispersion span 0.21 eV, or 14% of r²SCAN+rVV10's value.", "zero_point_term_to_add_eV": {"r²SCAN+rVV10": -0.12}}, {"quantity": "adsorption energy", "definition": "The energy of the path's start less that of the reactants apart. It's negative where the gas binds, before it reacts. Only places near the reacting sites were searched.", "eV": {"r²SCAN+rVV10": -0.7, "HSE06-D3(BJ)": -0.87, "rev-vdW-DF2": -0.56, "RPBE": -0.07, "ωB97M-V": -0.74}, "agreement": "The slab's 4 methods with dispersion agree on the sign, and span 0.31 eV, or 44% of r²SCAN+rVV10's value. RPBE, without dispersion, has the same sign as r²SCAN+rVV10.", "zero_point_term_to_add_eV": {"r²SCAN+rVV10": 0.05}}, {"quantity": "reaction energy", "definition": "The energy of the products apart less that of the reactants apart. It's negative where the step releases energy. The surface after was relaxed from this path's end, and may not be in its lowest form.", "eV": {"r²SCAN+rVV10": -1.12, "HSE06-D3(BJ)": -1.23, "rev-vdW-DF2": -1.09, "RPBE": -1.01, "ωB97M-V": -1.08}, "agreement": "The slab's 4 methods with dispersion agree on the sign, and span 0.15 eV, or 13% of r²SCAN+rVV10's value. RPBE, without dispersion, has the same sign as r²SCAN+rVV10.", "zero_point_term_to_add_eV": {"r²SCAN+rVV10": 0.07}}, {"quantity": "reaction energy before anything leaves", "definition": "The energy of the path's end less that of the reactants apart.", "eV": {"r²SCAN+rVV10": -1.38, "HSE06-D3(BJ)": -1.52, "rev-vdW-DF2": -1.27, "RPBE": -0.84, "ωB97M-V": -1.38}, "agreement": "The slab's 4 methods with dispersion agree on the sign, and span 0.25 eV, or 18% of r²SCAN+rVV10's value. RPBE, without dispersion, has the same sign as r²SCAN+rVV10.", "zero_point_term_to_add_eV": {"r²SCAN+rVV10": 0.11}}, {"quantity": "desorption energy of what leaves", "definition": "The energy of the products apart less that of the path's end. It includes the surface's relaxation afterwards, and no barrier to it was searched for.", "eV": {"r²SCAN+rVV10": 0.26, "HSE06-D3(BJ)": 0.29, "rev-vdW-DF2": 0.19, "RPBE": -0.17, "ωB97M-V": 0.3}, "agreement": "The slab's 4 methods with dispersion agree on the sign, and span 0.11 eV, or 42% of r²SCAN+rVV10's value. RPBE, without dispersion, has the opposite sign to r²SCAN+rVV10.", "zero_point_term_to_add_eV": {"r²SCAN+rVV10": -0.04}}], "rate_constants": {"about": "log₁₀ of rates in s⁻¹ over one saddle at one site, by harmonic transition-state theory. Each takes its method's energies, and r²SCAN+rVV10's quantum vibrations of the atoms that the zero-point terms cover, with those under 50 cm⁻¹ raised to that. The spread is that of the methods with dispersion. It isn't the whole error, since tunnelling, other paths, anharmonic motion and the other atoms' entropy are left out. None is given where a barrier is too low for the theory, or from a molecule that the method binds by under 3kT. They haven't been checked against measurements, and aren't rates of growth or etching.", "tables": [{"of": "From the gas over the saddle. It's for a free site and an ideal gas at 1 Torr, and holds while adsorbed molecules mostly desorb again. None is given where they would mostly fill the site.", "rates": [{"celsius": 400, "log10_per_second": {"r²SCAN+rVV10": 0.3, "HSE06-D3(BJ)": 1.1, "rev-vdW-DF2": -0.8, "RPBE": -5.2, "ωB97M-V": -1.4}, "spread_in_decades": 2.5}, {"celsius": 550, "log10_per_second": {"r²SCAN+rVV10": 0.6, "HSE06-D3(BJ)": 1.3, "rev-vdW-DF2": -0.3, "RPBE": -3.9, "ωB97M-V": -0.8}, "spread_in_decades": 2.1}, {"celsius": 700, "log10_per_second": {"r²SCAN+rVV10": 0.8, "HSE06-D3(BJ)": 1.4, "rev-vdW-DF2": 0.1, "RPBE": -3.0, "ωB97M-V": -0.3}, "spread_in_decades": 1.7}]}, {"of": "From the path's start over the saddle. The molecule can desorb instead, so this doesn't rank gases by how readily they react.", "rates": [{"celsius": 400, "log10_per_second": {"r²SCAN+rVV10": 5.6, "HSE06-D3(BJ)": 5.2, "rev-vdW-DF2": 5.6, "RPBE": null, "ωB97M-V": 3.7}, "spread_in_decades": 1.9}, {"celsius": 550, "log10_per_second": {"r²SCAN+rVV10": 6.7, "HSE06-D3(BJ)": 6.4, "rev-vdW-DF2": 6.7, "RPBE": null, "ωB97M-V": 5.1}, "spread_in_decades": 1.6}, {"celsius": 700, "log10_per_second": {"r²SCAN+rVV10": 7.5, "HSE06-D3(BJ)": 7.2, "rev-vdW-DF2": 7.5, "RPBE": null, "ωB97M-V": 6.1}, "spread_in_decades": 1.4}]}, {"of": "Backwards from the path's end over the saddle. The molecule can desorb instead, so this doesn't rank gases by how readily they react.", "rates": [{"celsius": 400, "log10_per_second": {"r²SCAN+rVV10": -0.1, "HSE06-D3(BJ)": -0.3, "rev-vdW-DF2": null, "RPBE": null, "ωB97M-V": -1.7}}, {"celsius": 550, "log10_per_second": {"r²SCAN+rVV10": 1.8, "HSE06-D3(BJ)": 1.7, "rev-vdW-DF2": null, "RPBE": null, "ωB97M-V": 0.5}}, {"celsius": 700, "log10_per_second": {"r²SCAN+rVV10": null, "HSE06-D3(BJ)": 3.0, "rev-vdW-DF2": null, "RPBE": null, "ωB97M-V": 2.1}}]}]}, "states": {"about": "All of these are r²SCAN+rVV10's, unless a key names another method. An atom's number is its place in the cell, and a bonded neighbour is any atom within about 1.3 times the sum of the covalent radii, which at a saddle can be a mere contact. Energies count from the surface before the step, with any arriving gas far away. An imaginary wavenumber is from DFT's curvature along a direction that the optimiser's model gave, so its size is a lower limit. Stiff vibrations are the harmonic ones above 1300 cm⁻¹, of the atoms around the reacting bonds alone. A slab's gap and edges are those of the whole thin slab at its k-points, surface states and underside included, so they aren't the material's own. Those points omit Γ, so they can overstate even the slab's gap, and serve only to compare states. Where a molecule has no bound empty level, its LUMO is a state of its box. The dipole is the whole cell's, and is positive where its positive end is on top.", "in_order": [{"state": "the surface before the step", "is": "a minimum", "lengths_Å": {"In8–C74": 2.16}, "stiff_vibrations_per_cm": [1445, 1449, 2389, 3030, 3129, 3132], "bonded_neighbours_Å": {"In8": "C74 2.16, P5 2.55, P20 2.59, P4 2.68", "C74": "H75 1.09, H77 1.09, H76 1.09, In8 2.16"}, "bader_charges_e": {"In8": 1.05, "C74": -0.37}, "gap_eV": {"r²SCAN+rVV10": 2.01, "HSE06-D3(BJ)": 2.43}, "band_edges_from_the_vacuum_eV": {"r²SCAN+rVV10": {"highest_filled": -5.5, "lowest_empty": -3.49}, "HSE06-D3(BJ)": {"highest_filled": -5.73, "lowest_empty": -3.29}}, "dipole_e_Å": 0.06}, {"state": "the arriving gas", "is": "a molecule of AsH₃", "lengths_Å": {"As78–H79": 1.52}, "stiff_vibrations_per_cm": [2189, 2204, 2204], "bonded_neighbours_Å": {"As78": "H81 1.52, H80 1.52, H79 1.52", "H79": "As78 1.52"}, "bader_charges_e": {"As78": 0.75, "H79": -0.25}, "homo_lumo_gap_eV": {"r²SCAN+rVV10": 6.79, "HSE06-D3(BJ)": 6.85}}, {"state": "the path's start", "is": "a minimum", "energy_eV": -0.7, "lengths_Å": {"H79–C74": 2.97, "As78–H79": 1.5, "In8–C74": 2.17, "As78–In8": 4.91}, "bonded_neighbours_Å": {"In8": "C74 2.17, P5 2.54, P20 2.58, P4 2.65", "C74": "H77 1.09, H75 1.09, H76 1.09, In8 2.17", "As78": "H79 1.50, H81 1.50, H80 1.51, In7 2.85", "H79": "As78 1.50"}, "bader_charges_e": {"In8": 1.05, "C74": -0.37, "As78": 0.7, "H79": -0.18, "sum over the atoms from the gas": 0.13}, "gap_eV": {"r²SCAN+rVV10": 2.04, "HSE06-D3(BJ)": 2.47}, "dipole_e_Å": 0.41, "other_bonds_since_the_reactants": "In7–As78 formed"}, {"state": "the saddle", "is": "a saddle", "energy_eV": 0.16, "lengths_Å": {"H79–C74": 1.5, "As78–H79": 1.78, "In8–C74": 2.35, "As78–In8": 3.89}, "angles_deg": {"As78–H79–C74": 161, "In8–C74–H79": 77}, "imaginary_wavenumber_per_cm": 1117, "bonded_neighbours_Å": {"In8": "C74 2.35, P5 2.53, P20 2.54, P4 2.59", "C74": "H76 1.09, H75 1.09, H77 1.10, In8 2.35", "As78": "H81 1.51, H80 1.51, H79 1.78, In7 2.67", "H79": "As78 1.78"}, "bader_charges_e": {"In8": 1.05, "C74": -0.43, "As78": 0.32, "H79": 0.15}, "gap_eV": {"r²SCAN+rVV10": 2.08, "HSE06-D3(BJ)": 2.51}, "dipole_e_Å": 0.3, "other_bonds_since_the_reactants": "In7–As78 formed"}, {"state": "the path's end", "is": "a minimum", "energy_eV": -1.38, "lengths_Å": {"H79–C74": 1.09, "As78–H79": 3.26, "In8–C74": 3.01, "As78–In8": 5.17}, "bonded_neighbours_Å": {"In8": "P5 2.47, P20 2.50, P4 2.54", "C74": "H75 1.09, H76 1.09, H77 1.09, H79 1.09", "As78": "H81 1.52, H80 1.52, In7 2.62", "H79": "C74 1.09"}, "bader_charges_e": {"In8": 0.94, "C74": -0.05, "As78": 0.25, "H79": 0.0}, "gap_eV": {"r²SCAN+rVV10": 2.04, "HSE06-D3(BJ)": 2.46}, "dipole_e_Å": 0.06, "other_bonds_since_the_reactants": "In7–As78 formed"}, {"state": "the surface after the step", "is": "a minimum", "lengths_Å": {"As78–In8": 5.16}, "stiff_vibrations_per_cm": [2151, 2165, 2391], "bonded_neighbours_Å": {"In8": "P5 2.47, P20 2.49, P4 2.53", "As78": "H81 1.52, H80 1.52, In7 2.62"}, "bader_charges_e": {"In8": 0.89, "As78": 0.26}, "gap_eV": {"r²SCAN+rVV10": 2.01, "HSE06-D3(BJ)": 2.43}, "band_edges_from_the_vacuum_eV": {"r²SCAN+rVV10": {"highest_filled": -5.65, "lowest_empty": -3.64}, "HSE06-D3(BJ)": {"highest_filled": -5.87, "lowest_empty": -3.44}}, "dipole_e_Å": -0.06, "other_bonds_since_the_reactants": "In7–As78 formed"}, {"state": "the leaving gas", "is": "a molecule of CH₄", "lengths_Å": {"H79–C74": 1.09}, "bonded_neighbours_Å": {"C74": "H76 1.09, H79 1.09, H75 1.09, H77 1.09", "H79": "C74 1.09"}, "bader_charges_e": {"C74": 0.02, "H79": -0.01}, "homo_lumo_gap_eV": {"r²SCAN+rVV10": 9.73, "HSE06-D3(BJ)": 10.18}}]}, "structures": {"about": "Positions in Å of the reacting groups and the atoms that hold them, with the vacuum along +z. The slab is periodic in its plane, so two bonded atoms may be printed a cell apart. The minima and saddles are r²SCAN+rVV10's.", "the path's start": "P4 2.15 4.45 15.60; P5 6.25 4.11 16.00; In7 -0.13 5.59 15.47; In8 4.39 5.84 15.89; P20 4.17 7.22 13.72; C74 4.21 7.05 17.69; H75 3.58 7.92 17.49; H76 3.80 6.45 18.50; H77 5.21 7.40 17.98; As78 0.08 7.24 17.79; H79 1.39 7.51 18.47; H80 -0.67 6.69 18.97; H81 -0.50 8.62 17.79", "the saddle": "P4 2.07 4.38 15.54; P5 6.22 4.13 16.02; In7 -0.18 5.71 15.63; In8 4.28 5.72 15.71; P20 4.16 7.26 13.69; C74 4.34 7.10 17.62; H75 4.07 8.15 17.71; H76 4.30 6.60 18.59; H77 5.40 7.14 17.33; As78 1.11 6.91 17.64; H79 2.87 6.92 17.37; H80 0.96 5.90 18.75; H81 0.58 8.11 18.37", "the path's end": "P4 2.04 4.43 15.59; P5 6.27 4.10 15.99; In7 -0.20 5.84 15.90; In8 4.33 5.49 15.34; P20 4.16 7.31 13.63; C74 4.30 7.15 17.85; H75 4.19 7.83 18.70; H76 4.30 6.12 18.21; H77 5.23 7.39 17.34; As78 0.30 7.18 18.10; H79 3.44 7.34 17.20; H80 -0.68 6.30 18.85; H81 -0.79 8.19 17.76"}, "run_times": ["relaxations with the learned potential PET-MAD and D3(BJ) (77 atoms): 29 s on 8 vCPUs (AMD EPYC).", "search for the step's paths with the learned potential PET-MAD and D3(BJ) (81 atoms): 1,067 s on 16 vCPUs (Intel Xeon).", "r²SCAN+rVV10 relaxation in our DFT code, with the learned potential PET-MAD choosing the steps, 5 runs (76 to 81 atoms): 53 to 143 s each on 16 vCPUs (AMD EPYC, Intel Xeon).", "r²SCAN+rVV10 single point in our DFT code, with a search for lower electronic states, 8 runs (76 to 81 atoms): 85 to 187 s each on 16 vCPUs (AMD EPYC, Intel Xeon).", "r²SCAN+rVV10 relaxation of a molecule in our DFT code, with the learned potential PET-MAD choosing the steps, 2 runs (4 to 5 atoms): 14 to 40 s each on 8 vCPUs (AMD EPYC, Intel Xeon).", "r²SCAN+rVV10 single point of a molecule in our DFT code, with a search for lower electronic states, 2 runs (4 to 5 atoms): 15 to 38 s each on 8 vCPUs (AMD EPYC, Intel Xeon).", "r²SCAN+rVV10 search for saddles and their ends in our DFT code, with the learned potential PET-MAD choosing the steps (81 atoms): 643 s on 16 vCPUs (AMD EPYC).", "rev-vdW-DF2 single point of a molecule in our DFT code, with a search for lower electronic states, 2 runs (4 to 5 atoms): 11 to 15 s each on 8 vCPUs (AMD EPYC).", "RPBE single point of a molecule in our DFT code, with a search for lower electronic states, 2 runs (4 to 5 atoms): 7 s each on 8 vCPUs (AMD EPYC, Intel Xeon).", "HSE06-D3(BJ) single point of a molecule in our DFT code, with a search for lower electronic states, 2 runs (4 to 5 atoms): 12 to 16 s each on 8 vCPUs (AMD EPYC).", "ωB97M-V single point of a molecule in our DFT code, with a search for lower electronic states, 2 runs (4 to 5 atoms): 36 to 39 s each on 8 vCPUs (AMD EPYC).", "rev-vdW-DF2 single point in our DFT code, with a search for lower electronic states (77 atoms): 152 s on 16 vCPUs (Intel Xeon).", "RPBE single point in our DFT code, with a search for lower electronic states (77 atoms): 114 s on 16 vCPUs (AMD EPYC).", "HSE06-D3(BJ) single point in our DFT code, with a search for lower electronic states (77 atoms): 26 s on one H100.", "ωB97M-V single point in our DFT code, with a search for lower electronic states (77 atoms): 62 s on one H100.", "rev-vdW-DF2 single points on 4 structures in our DFT code, with a search for lower electronic states (81 atoms): 537 s on 16 vCPUs (AMD EPYC).", "RPBE single points on 4 structures in our DFT code, with a search for lower electronic states (81 atoms): 301 s on 16 vCPUs (Intel Xeon 6975P-C).", "HSE06-D3(BJ) single points on 4 structures in our DFT code, with a search for lower electronic states (81 atoms): 91 s on one H100.", "ωB97M-V single points on 4 structures in our DFT code, with a search for lower electronic states (81 atoms): 233 s on one H100.", "r²SCAN+rVV10 force constants by finite differences in our DFT code, 5 runs (76 to 81 atoms): 660 to 4,381 s each on 16 vCPUs (AMD EPYC, Intel Xeon).", "r²SCAN+rVV10 force constants by finite differences in our DFT code, 2 runs (4 to 5 atoms): 38 to 71 s each on 8 vCPUs (AMD EPYC)."]}